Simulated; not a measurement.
{"formula": "LiGaSnF6", "space_group": "P312", "property": "relaxed structure and formation energy", "method": {"name": "r²SCAN", "program": "dft", "known_error": "On oxides and halides in our tests, it missed measured formation enthalpies by 0.07 eV per atom and volumes by 1% on average. Its competing phases and elements may have used any of our builds. Put on one zero, their energies agreed within 0.13 meV per atom in nine of ten, but about one magnetic run in fifty ended in another state."}, "notes": ["A learned potential took the relaxation's first steps, and DFT finished it. No distortion of lower symmetry was looked for, except any that an order of spins or orbitals brings, so the crystal may be unstable against one.", "The values with spin–orbit coupling rest on a further run, with no atom moved. All the others leave it out.", "The hull is built from a list of measured and predicted phases of these elements, in the same method. Most of those were relaxed by a learned potential and then loosely by DFT, which in a few left the potential's cell as it was.", "Through its 6 F, Li shares edges with 3 Ga, and corners with 6 Sn. Through its 6 F, Ga shares edges with 3 Li, and corners with 6 Sn. Through its 6 F, Sn shares corners with 6 Li and 6 Ga.", "The formation energy is relative to bcc Li, α-Ga, grey Sn and F₂ molecules.", "Our list of phases has no other structure of this formula, so none was compared.", "The gap of a halide in r²SCAN is typically 25 to 35% too narrow, by our tests."], "values": {"formation_energy_eV_per_atom": -2.787, "energy_above_hull_meV_per_atom": 23, "cohesive_energy_eV_per_atom": 4.23, "band_gap_eV": 4.34, "gap_is_direct": false, "least_direct_gap_eV": 4.54, "density_g_per_cm3": 4.35, "volume_Å3_per_atom": 13.13, "magnetic_order": "none", "formation_energy_with_spin_orbit_eV_per_atom": -2.782, "band_gap_with_spin_orbit_eV": 4.3, "least_direct_gap_with_spin_orbit_eV": 4.36, "dimensions_of_bonding": 3, "is_polar": false, "nearest_neighbours_Å": {"Ga–F": 1.9, "Li–F": 2.01, "Sn–F": 2.42}, "neighbours": {"Li": "6 F at 2.01 Å [LiF₆ octahedron, angles 78 to 94°]", "Ga": "6 F at 1.90 Å [GaF₆ octahedron, angles 84 to 94°]", "Sn": "6 F at 2.42 Å [SnF₆ octahedron, angles 85 to 97°]", "F": "1 Ga at 1.90 Å, 1 Li at 2.01 Å and 1 Sn at 2.42 Å"}, "shortest_distances_of_other_pairs_Å": {"Li–Ga": 2.97, "Li–Sn": 3.93, "Ga–Sn": 3.93}, "lowest_mixture_of_other_formulas": [{"formula": "LiGaF4", "space_group": "P2_1/c", "share_of_atoms": 0.667, "formation_energy_eV_per_atom": -3.013, "structure_is_by_analogy": true}, {"formula": "SnF2", "space_group": "Pbcn", "share_of_atoms": 0.333, "formation_energy_eV_per_atom": -2.406, "structure_is_from": "our own calculations"}], "energy_above_that_mixture_meV_per_atom": 23}, "structure": {"cell": {"a": 5.148, "c": 5.148}, "sites": [["Li", "1a", 0, 0, 0], ["Ga", "1c", "1/3", "2/3", 0], ["Sn", "1f", "2/3", "1/3", 0.5], ["F", "6l", 0.043, 0.3505, 0.2082]], "relaxed_in": "r²SCAN", "before_relaxation": {"source": "a calculated one from the Alexandria database", "space_group": "P312", "cell": {"a": 5.258, "c": 5.174}, "sites": [["Li", "1a", 0, 0, 0], ["Ga", "1c", "1/3", "2/3", 0], ["Sn", "1f", "2/3", "1/3", 0.5], ["F", "6l", 0.0423, 0.3522, 0.2099]]}}, "notes_on_the_results": {"notes": ["The SnF₂ in the mixture lies 4 meV per atom below a measured form, which is in space group C2/c (COD 1523455).", "No moments survive from a start with parallel spins.", "The band gap is indirect, from a point near k = (0.66, −0.33, 0.19) to A. The least direct gap lies at a point near k = (0.65, −0.31, 0.16). Here k is in the reciprocal axes of the conventional cell."]}, "run_times": {"relaxation_and_ground_state": ["The learned potential PET-MAD, first guess at the structure, which DFT may not use (9 atoms): 21 s on 4 vCPUs (Intel Xeon).", "r²SCAN single point, 2 runs (9 atoms): 4 s (4×4×4 k-mesh) and 7 s (96 k-points, spin-polarised) on 4 vCPUs (Intel Xeon).", "r²SCAN relaxation (9 atoms, 96 k-points, 6 steps): 8 s on 4 vCPUs (Intel Xeon).", "r²SCAN relaxation (9 atoms, 7×7×7 k-mesh, 2 steps): 3 s on 16 vCPUs (AMD EPYC).", "r²SCAN single point with band energies, 3 runs (9 atoms, 96 k-points): from 9 s (bands at 34 k-points) to 17 s (bands at 67 k-points) on 4 vCPUs (Intel Xeon), summing to 35 s.", "r²SCAN+SOC single point with band energies (9 atoms, 4×4×4 k-mesh, bands at 11 k-points): 23 s on 4 vCPUs (Intel Xeon).", "Together these used 7.3 vCPU-minutes."]}}